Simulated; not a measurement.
{"title": "Further dissociation, on bare anatase TiO₂(101): first SiH₃(NiPr₂) dissociates at its bond to NiPr₂; and in this step the fragment gives H to the face", "sort": "further dissociation", "process": "Steps of this sort occur in chemical vapour and atomic layer deposition. These molecules and this surface are one of many combinations that were calculated for comparison, and need not be a working process.", "equation": "SiH₃* → SiH₂* + H*", "notation": "A star marks what is bound to the surface. NiPr₂ is diisopropylamido.", "surface": "bare anatase TiO₂(101), carrying the product of SiH₃(NiPr₂) → SiH₃* + NiPr₂*. Its Si atom is bonded to one O of the face's own", "molecules": ["SiH₃(NiPr₂), (diisopropylamino)silane (DIPAS)"], "series": [{"series": "on several surfaces: first SiH₃(NiPr₂) dissociates at its bond to NiPr₂; and in this step the fragment gives H to the face", "what_changes": "the surface", "here": "bare anatase TiO₂(101)"}], "method": {"slab": "The slab was cut from the bulk crystal, with 4 corrugated layers, of which the lowest is held. Its back is bare and relaxed. The cell has r²SCAN+rVV10's own lattice constants. For this record DFT relaxed all but the 36 held atoms of the slab's 169 (Ti₄₈SiC₆H₁₇NO₉₆), in a periodic cell of 11.33 by 10.25 Å at 90° (1.16 nm²) that is 30 Å high.", "dft": "Plane-wave PAW DFT in our DFT code, with a cutoff of 540 eV (around which the plane waves fade out), the Γ point alone, Gaussian smearing of 0.01 eV and a dipole correction. Structures were converged on r²SCAN+rVV10's own forces, to 0.03 eV/Å unless a doubt says otherwise, by our optimiser, in which a learned potential only chooses the next point. Each energy is then a single point with a search for lower electronic states, magnetic ones included. The values in HSE06-D3(BJ), rev-vdW-DF2, RPBE and ωB97M-V are such single points on r²SCAN+rVV10's structures, and not those methods' own minima or saddles. RPBE has no dispersion term, so can put a state that dispersion binds, as it does a large adsorbed molecule, far too high.", "search": "Paths were searched with the potential PET-MAD (PET-MAD-S 1.6, learned from r²SCAN without spin), with D3(BJ) added. From 21 choices of reacting atoms it relaxed 211 poses with the bonds half made, tried to climb from 33 of them to saddles, and drove the bonds from 20 other starts, and found 28 paths, repeats included. The choices were of these sorts: towards a Ti atom bonded to five O, with the Si brought to an O atom bonded to three Ti; towards a Ti atom bonded to five O, with the Si brought to an O atom bonded to two Ti. A second learned potential made 160 further searches for saddles. 5 of the lowest paths were then tried in DFT. The record gives one that runs downhill from the gas if there is one, and otherwise the lowest, preferring those without side reactions. Each saddle has a negative curvature in DFT, and was followed down on both sides. A lower path, or another reaction altogether, may exist.", "zero_point_terms": "They are harmonic, from the vibrations of 13 atoms at and around the reacting bonds, with all the others held. Each is for r²SCAN+rVV10's own states, and needn't suit a method whose value is between others.", "warnings": "The optimiser's points go through the program's interface for dynamics, which can warn of a trajectory's energy whenever the search jumps to an unrelated structure. A real change of electronic state at a given structure shows against its single point, and is then listed as a doubt."}, "known_errors": ["This sort of step hasn't been checked against measurements. Where 17 of our saddles' energies from the gas were set against experiments, mostly for small molecules on silicon and metals, r²SCAN+rVV10 was off by 0.38 eV on average (70% of their mean size), and too low in 16. On the same structures the error was 0.30 eV (55%) in rev-vdW-DF2, 0.28 eV (51%) in RPBE.", "In 97 random steps of this kind, searched with one potential, a second search with twice the tries found a path more than 0.1 eV lower, or one with no barrier, in 16, where barriers averaged 0.9 eV. Three slower ones hadn't ended, and neither search can find a mechanism that wasn't among its routes.", "On our structures, mostly of non-metals, VASP's single points repeated 133 of r²SCAN+rVV10's barriers to 0.008 eV on average (1% of their mean size), and 159 reaction energies to 0.012 eV (1%). A finer k-mesh moved such values by under 0.01 eV on average (under 1%), and by 0.17 eV at most.", "Energies are electronic ones, extrapolated to no smearing, with no zero-point, thermal or entropy terms and no spin–orbit coupling. They hold for this slab and coverage, and the slab's size wasn't varied for this case."], "reacting_bonds": {"site_and_mechanism": "towards a Ti atom bonded to five O, with the Si brought to an O atom bonded to three Ti", "bonds_to_form": ["H146–Ti135", "Si145–O129"], "bonds_to_break": ["Si145–H146"], "bonds_free_to_break_or_stay": ["O129–Ti135"]}, "outcome": "One saddle was found on the path.", "values": [{"quantity": "barrier", "definition": "The energy of the saddle less that of the surface before the step.", "eV": {"r²SCAN+rVV10": 0.97, "HSE06-D3(BJ)": 0.95, "rev-vdW-DF2": 0.94, "RPBE": 0.8, "ωB97M-V": 0.92}, "agreement": "The slab's 4 methods with dispersion span 0.05 eV, or 5% of r²SCAN+rVV10's value.", "zero_point_term_to_add_eV": {"r²SCAN+rVV10": -0.04}}, {"quantity": "reverse barrier", "definition": "The energy of the saddle less that of the path's end.", "eV": {"r²SCAN+rVV10": 0.01, "HSE06-D3(BJ)": 0.02, "rev-vdW-DF2": 0.01, "RPBE": 0.02, "ωB97M-V": 0.07}, "agreement": "The slab's 4 methods with dispersion span 0.06 eV.", "zero_point_term_to_add_eV": {"r²SCAN+rVV10": -0.01}}, {"quantity": "reaction energy", "definition": "The energy of the path's end less that of the surface before the step. It's negative where the step releases energy. The product is the minimum in which this path ends, and may not be the lowest.", "eV": {"r²SCAN+rVV10": 0.96, "HSE06-D3(BJ)": 0.93, "rev-vdW-DF2": 0.93, "RPBE": 0.78, "ωB97M-V": 0.85}, "agreement": "The slab's 4 methods with dispersion agree on the sign, and span 0.11 eV, or 11% of r²SCAN+rVV10's value. RPBE, without dispersion, has the same sign as r²SCAN+rVV10.", "zero_point_term_to_add_eV": {"r²SCAN+rVV10": -0.03}}, {"quantity": "reaction energy to the lowest product found", "definition": "The same equation's energy, to the lowest product of a separate search over sites and conformers, which a learned potential proposed and DFT relaxed. No path to that product was calculated. This case's series take this value. Its route or site, before it relaxed: towards a Ti atom bonded to five O, with the Si brought to an O atom bonded to two Ti. In it Ti134 is bonded to H146, O125, O128, O130, O110 and O140; O140 is bonded to Si145, Ti116 and Ti134; Si145 is bonded to H147, H148, O140 and O139; H146 is bonded to Ti134.", "eV": {"r²SCAN+rVV10": 0.1, "HSE06-D3(BJ)": 0.0, "rev-vdW-DF2": 0.26, "RPBE": 0.59, "ωB97M-V": -0.05}, "agreement": "The slab's 4 methods with dispersion disagree on the sign, and span 0.31 eV. RPBE, without dispersion, has the same sign as r²SCAN+rVV10."}], "rate_constants": {"about": "log₁₀ of rates in s⁻¹ over one saddle at one site, by harmonic transition-state theory. Each takes its method's energies, and r²SCAN+rVV10's quantum vibrations of the atoms that the zero-point terms cover, with those under 50 cm⁻¹ raised to that. The spread is that of the methods with dispersion. It isn't the whole error, since tunnelling, other paths, anharmonic motion and the other atoms' entropy are left out. None is given where a barrier is too low for the theory, or from a molecule that the method binds by under 3kT. They haven't been checked against measurements, and aren't rates of growth or etching.", "tables": [{"of": "From the surface before the step over the saddle.", "rates": [{"celsius": 100, "log10_per_second": {"r²SCAN+rVV10": -0.1, "HSE06-D3(BJ)": 0.1, "rev-vdW-DF2": 0.2, "RPBE": 2.2, "ωB97M-V": 0.6}, "spread_in_decades": 0.7}, {"celsius": 200, "log10_per_second": {"r²SCAN+rVV10": 2.5, "HSE06-D3(BJ)": 2.7, "rev-vdW-DF2": 2.8, "RPBE": 4.3, "ωB97M-V": 3.1}, "spread_in_decades": 0.6}, {"celsius": 300, "log10_per_second": {"r²SCAN+rVV10": 4.3, "HSE06-D3(BJ)": 4.4, "rev-vdW-DF2": 4.4, "RPBE": 5.7, "ωB97M-V": 4.7}, "spread_in_decades": 0.4}, {"celsius": 400, "log10_per_second": {"r²SCAN+rVV10": 5.5, "HSE06-D3(BJ)": 5.6, "rev-vdW-DF2": 5.6, "RPBE": 6.7, "ωB97M-V": 5.8}, "spread_in_decades": 0.3}]}, {"of": "Backwards from the path's end over the saddle.", "rates": [{"celsius": 100, "log10_per_second": {"r²SCAN+rVV10": null, "HSE06-D3(BJ)": null, "rev-vdW-DF2": null, "RPBE": null, "ωB97M-V": 11.6}}, {"celsius": 200, "log10_per_second": {"r²SCAN+rVV10": null, "HSE06-D3(BJ)": null, "rev-vdW-DF2": null, "RPBE": null, "ωB97M-V": 11.8}}, {"celsius": 300, "log10_per_second": {"r²SCAN+rVV10": null, "HSE06-D3(BJ)": null, "rev-vdW-DF2": null, "RPBE": null, "ωB97M-V": 11.9}}, {"celsius": 400, "log10_per_second": {"r²SCAN+rVV10": null, "HSE06-D3(BJ)": null, "rev-vdW-DF2": null, "RPBE": null, "ωB97M-V": 12.0}}]}]}, "states": {"about": "All of these are r²SCAN+rVV10's, unless a key names another method. An atom's number is its place in the cell, and a bonded neighbour is any atom within about 1.3 times the sum of the covalent radii, which at a saddle can be a mere contact. Energies count from the surface before the step, with any arriving gas far away. An imaginary wavenumber is from DFT's curvature along a direction that the optimiser's model gave, so its size is a lower limit. Stiff vibrations are the harmonic ones above 1300 cm⁻¹, of the atoms around the reacting bonds alone. A slab's gap and edges are those of the whole thin slab at its k-points, surface states and underside included, so they aren't the material's own. The dipole is the whole cell's, and is positive where its positive end is on top.", "in_order": [{"state": "the surface before the step", "is": "a minimum", "energy_eV": 0.0, "lengths_Å": {"H146–Ti135": 4.7, "Si145–O129": 3.05, "Si145–H146": 1.47, "O129–Ti135": 1.95}, "stiff_vibrations_per_cm": [2132, 2212, 2279], "bonded_neighbours_Å": {"O129": "Ti135 1.95, Ti138 1.95, Ti115 2.08", "Ti135": "O111 1.79, O141 1.83, O129 1.95, O131 1.98, O122 2.02", "Si145": "H146 1.47, H147 1.48, H148 1.50, O139 1.65", "H146": "Si145 1.47"}, "bader_charges_e": {"O129": -1.24, "Ti135": 2.3, "Si145": 2.95, "H146": -0.69}, "gap_eV": {"r²SCAN+rVV10": 1.29, "HSE06-D3(BJ)": 2.24}, "band_edges_from_the_vacuum_eV": {"r²SCAN+rVV10": {"highest_filled": -5.55, "lowest_empty": -4.26}, "HSE06-D3(BJ)": {"highest_filled": -6.13, "lowest_empty": -3.89}}, "dipole_e_Å": 0.45}, {"state": "the path's start", "is": "a minimum", "energy_eV": 0.0, "lengths_Å": {"H146–Ti135": 2.41, "Si145–O129": 3.06, "Si145–H146": 1.5, "O129–Ti135": 1.95}}, {"state": "the saddle", "is": "a saddle", "energy_eV": 0.97, "lengths_Å": {"H146–Ti135": 1.76, "Si145–O129": 1.7, "Si145–H146": 2.19, "O129–Ti135": 2.15}, "angles_deg": {"Si145–H146–Ti135": 106, "O129–Ti135–H146": 71, "H146–Si145–O129": 71, "Ti135–O129–Si145": 110}, "imaginary_wavenumber_per_cm": 105, "stiff_vibrations_per_cm": [1611, 2057, 2274], "bonded_neighbours_Å": {"O129": "Si145 1.70, Ti138 2.06, Ti135 2.15, Ti115 2.35", "Ti135": "H146 1.76, O141 1.81, O131 1.87, O111 2.04, O122 2.05, O129 2.15", "Si145": "H147 1.47, H148 1.51, O139 1.65, O129 1.70", "H146": "Ti135 1.76"}, "bader_charges_e": {"O129": -1.51, "Ti135": 2.25, "Si145": 3.05, "H146": -0.48}, "gap_eV": {"r²SCAN+rVV10": 1.38, "HSE06-D3(BJ)": 2.34}, "dipole_e_Å": 0.37}, {"state": "the path's end", "is": "a minimum", "energy_eV": 0.96, "lengths_Å": {"H146–Ti135": 1.72, "Si145–O129": 1.69, "Si145–H146": 2.5, "O129–Ti135": 2.19}, "stiff_vibrations_per_cm": [1671, 2132, 2304], "bonded_neighbours_Å": {"O129": "Si145 1.69, Ti138 2.08, Ti135 2.19, Ti115 2.38", "Ti135": "H146 1.72, O141 1.81, O131 1.87, O122 2.04, O111 2.10, O129 2.19", "Si145": "H147 1.47, H148 1.50, O139 1.64, O129 1.69", "H146": "Ti135 1.72"}, "bader_charges_e": {"O129": -1.52, "Ti135": 2.23, "Si145": 3.06, "H146": -0.46}, "gap_eV": {"r²SCAN+rVV10": 1.38, "HSE06-D3(BJ)": 2.35}, "dipole_e_Å": 0.38}]}, "structures": {"about": "Positions in Å of the reacting groups and the atoms that hold them, with the vacuum along +z. The slab is periodic in its plane, so two bonded atoms may be printed a cell apart. The minima and saddles are r²SCAN+rVV10's.", "the path's start": "O111 3.75 7.13 16.43; Ti115 1.88 3.84 17.21; O122 3.79 4.26 17.29; O129 1.89 5.70 18.15; O131 5.67 5.67 18.15; Ti135 3.77 6.17 17.94; Ti138 0.01 6.21 17.92; O139 2.14 2.88 18.97; O141 3.85 7.78 18.79; Si145 2.72 3.68 20.28; H146 3.68 4.76 19.90; H147 3.46 2.77 21.18; H148 1.60 4.35 20.99", "the saddle": "O111 3.63 7.17 16.52; Ti115 1.93 3.80 17.09; O122 3.78 4.34 17.27; O129 1.83 5.62 18.57; O131 5.72 5.69 18.18; Ti135 3.90 6.13 18.26; Ti138 -0.06 6.22 18.00; O139 1.92 3.05 18.97; O141 3.89 7.83 18.89; Si145 1.69 4.46 19.80; H146 3.77 5.15 19.71; H147 2.28 4.55 21.14; H148 0.20 4.62 20.02", "the path's end": "O111 3.62 7.17 16.51; Ti115 1.94 3.79 17.09; O122 3.77 4.33 17.33; O129 1.82 5.57 18.65; O131 5.73 5.70 18.16; Ti135 3.91 6.12 18.30; Ti138 -0.05 6.22 18.00; O139 1.86 2.99 18.97; O141 3.88 7.84 18.88; Si145 1.57 4.37 19.82; H146 3.90 5.29 19.82; H147 2.29 4.48 21.09; H148 0.11 4.52 20.08"}, "run_times": ["search for the lowest product with the learned potential PET-MAD and D3(BJ), 2 runs (169 atoms): 987 to 1,026 s each on 16 vCPUs (AMD EPYC, Intel Xeon).", "first guesses at the step's saddles with the learned potential PET-MAD and D3(BJ), 2 runs (169 atoms): 794 to 816 s each on 16 vCPUs (AMD EPYC).", "relaxations with a learned potential, and not DFT, 2 runs (169 atoms): 18 to 76 s each on one shared H100.", "checks of the proposed structures with the learned potential PET-MAD and D3(BJ), 3 runs (169 atoms): 42 to 263 s each on 8 vCPUs (AMD EPYC).", "r²SCAN+rVV10 relaxation in our DFT code, with the learned potential PET-MAD choosing the steps, 10 runs (144 to 169 atoms): 38 to 209 s each on 16 vCPUs (AMD EPYC, Intel Xeon).", "r²SCAN+rVV10 single point in our DFT code, with a search for lower electronic states, 13 runs (144 to 169 atoms): 80 to 666 s each on 16 vCPUs (AMD EPYC, AMD EPYC 9755, Intel Xeon, Intel Xeon 6975P-C, Intel Xeon Platinum 8488C).", "r²SCAN+rVV10 relaxation of a molecule in our DFT code, with the learned potential PET-MAD choosing the steps (25 atoms): 45 s on 8 vCPUs (AMD EPYC).", "r²SCAN+rVV10 single point of a molecule in our DFT code, with a search for lower electronic states (25 atoms): 52 s on 8 vCPUs (AMD EPYC).", "search for the step's paths with the learned potential PET-MAD and D3(BJ) (169 atoms): 12,839 s on 16 vCPUs (Intel Xeon).", "searches for saddles and their ends with a learned potential, and not DFT, 3 runs (169 atoms): 25 to 251 s each on one shared H100.", "turning groups about their bonds, with no energies: 3 s on 4 vCPUs (Intel Xeon).", "r²SCAN+rVV10 search for saddles and their ends in our DFT code, with the learned potential PET-MAD choosing the steps (169 atoms): 2,533 s on 16 vCPUs (Intel Xeon).", "rev-vdW-DF2 single point in our DFT code, with a search for lower electronic states, 2 runs (169 atoms): 82 to 120 s each on 16 vCPUs (AMD EPYC, AMD EPYC 9755).", "RPBE single point in our DFT code, with a search for lower electronic states, 2 runs (169 atoms): 58 to 76 s each on 16 vCPUs (AMD EPYC, AMD EPYC 9755).", "HSE06-D3(BJ) single point in our DFT code, with a search for lower electronic states, 2 runs (169 atoms): 24 to 27 s each on one H100.", "ωB97M-V single point in our DFT code, with a search for lower electronic states, 2 runs (169 atoms): 50 to 52 s each on one H100.", "rev-vdW-DF2 single points on 2 structures in our DFT code, with a search for lower electronic states (169 atoms): 593 s on 16 vCPUs (Intel Xeon).", "RPBE single points on 2 structures in our DFT code, with a search for lower electronic states (169 atoms): 150 s on 16 vCPUs (AMD EPYC).", "HSE06-D3(BJ) single points on 2 structures in our DFT code, with a search for lower electronic states (169 atoms): 62 s on one H100.", "ωB97M-V single points on 2 structures in our DFT code, with a search for lower electronic states (169 atoms): 113 s on one H100.", "r²SCAN+rVV10 force constants by finite differences in our DFT code, 3 runs (169 atoms): 689 to 1,421 s each on 16 vCPUs (AMD EPYC, AMD EPYC 9755)."]}